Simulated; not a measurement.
{"formula": "Pt9GaAl2", "space_group": "P4/mmm", "property": "relaxed structure and formation energy", "method": {"name": "r²SCAN", "program": "our DFT code", "known_error": "On alloys and other crystals with few anions or none in our tests, it missed measured formation enthalpies by 0.05 eV per atom and volumes by 1.5% on average. Its competing phases and elements may have used any of our builds. Put on one zero, their energies agreed within 0.13 meV per atom in nine of ten, but about one magnetic run in fifty ended in another state."}, "notes": ["A learned potential took the relaxation's first steps, and DFT finished it. No distortion of lower symmetry was looked for, except any that an order of spins or orbitals brings, so the crystal may be unstable against one.", "The values with spin–orbit coupling rest on a further run, with no atom moved. All the others leave it out. In our tests on six compounds, our DFT code and VASP differed by 0.01 eV per atom on average in the coupling's effect on the formation energy.", "The hull is built from a list of measured and predicted phases of these elements, in the same method. Most of those were relaxed by a learned potential and then loosely by DFT, which in a few left the potential's cell as it was.", "In our tests the cohesive energies of 22 transition metals missed by 0.4 eV per atom on average, and a compound carries its elements' errors in proportion.", "The states at the Fermi level are averaged over about 0.1 eV.", "A label such as Pt1 counts that element's sites, in the structure's order.", "The formation energy is relative to fcc Pt, α-Ga and fcc Al.", "Our list of phases has no other structure of this formula, so none was compared."], "structure": {"cell": {"a": 3.895, "c": 11.69}, "sites": [["Pt", "1a", 0, 0, 0], ["Pt", "2e", 0, 0.5, 0.5], ["Pt", "2g", 0, 0, 0.3343], ["Pt", "4i", 0, 0.5, 0.1691], ["Ga", "1c", 0.5, 0.5, 0], ["Al", "2h", 0.5, 0.5, 0.3327]], "relaxed_in": "r²SCAN", "before_relaxation": {"source": "a calculated one from the Alexandria database", "space_group": "P4/mmm", "cell": {"a": 3.929, "c": 11.791}, "sites": [["Pt", "1a", 0, 0, 0], ["Pt", "2e", 0, 0.5, 0.5], ["Pt", "2g", 0, 0, 0.3346], ["Pt", "4i", 0, 0.5, 0.1696], ["Ga", "1c", 0.5, 0.5, 0], ["Al", "2h", 0.5, 0.5, 0.3333]]}}, "values": {"formation_energy_eV_per_atom": -0.635, "energy_above_hull_meV_per_atom": 16, "cohesive_energy_eV_per_atom": 5.73, "band_gap_eV": 0.0, "states_at_fermi_level_per_eV_per_atom": 0.69, "unenhanced_sommerfeld_coefficient_mJ_per_K2_per_mol_of_atoms": 1.62, "density_g_per_cm3": 17.59, "volume_Å3_per_atom": 14.78, "magnetic_order": "none", "formation_energy_with_spin_orbit_eV_per_atom": -0.611, "band_gap_with_spin_orbit_eV": 0.0, "states_at_fermi_level_with_spin_orbit_per_eV_per_atom": 0.64, "dimensions_of_bonding": 3, "is_polar": false, "nearest_neighbours_Å": {"Pt–Al": 2.73, "Pt–Pt": 2.74, "Pt–Ga": 2.75}, "neighbours": {"Pt1": "4 Ga at 2.75 Å and 8 Pt at 2.77 Å [cuboctahedron]", "Pt2": "8 Pt at 2.75 Å and 4 Al at 2.76 Å [cuboctahedron]", "Pt3": "8 Pt (4 at 2.74 and 4 at 2.75 Å) and 4 Al at 2.75 Å [cuboctahedron]", "Pt4": "2 Al at 2.73 Å, 8 Pt (2 at 2.74, 4 at 2.75 and 2 at 2.77 Å) and 2 Ga at 2.77 Å [cuboctahedron]", "Ga": "12 Pt (4 at 2.75 and 8 at 2.77 Å) [cuboctahedron]", "Al": "12 Pt (4 at 2.73, 4 at 2.75 and 4 at 2.76 Å) [cuboctahedron]"}, "shortest_distances_of_other_pairs_Å": {"Ga–Al": 3.89, "Ga–Ga": 3.9, "Al–Al": 3.9}, "lowest_mixture_of_other_formulas": [{"formula": "Pt3Al", "space_group": "P4/mbm", "share_of_atoms": 0.667, "formation_energy_eV_per_atom": -0.736, "structure_is_from": "the Materials Project"}, {"formula": "Pt3Ga", "space_group": "P4/mbm", "share_of_atoms": 0.333, "formation_energy_eV_per_atom": -0.48, "structure_is_from": "the Materials Project"}], "energy_above_that_mixture_meV_per_atom": 16}, "notes_on_the_results": {"notes": ["The relaxed crystal is itself among the listed phases, one from Alexandria.", "No lower state came from starting with parallel spins."]}, "run_times": {"relaxation_and_ground_state": ["The learned potential PET-MAD, first guess at the structure, which DFT may not use (12 atoms): 9 s on 4 vCPUs (Intel Xeon).", "Our DFT code, r²SCAN single point, 5 runs (12 atoms): from 10 s (243 k-points, light settings) to 16 s (486 k-points) on 4 vCPUs (AMD EPYC), summing to 68 s.", "Our DFT code, r²SCAN relaxation, 2 runs (12 atoms): 9 s (200 k-points, 5 steps) and 11 s (486 k-points, 4 steps) on 16 vCPUs (AMD EPYC).", "Our DFT code, r²SCAN single point with band energies (12 atoms, 256 k-points, bands at 126 k-points): 12 s on 16 vCPUs (AMD EPYC).", "Our DFT code, r²SCAN single point with density of states (12 atoms, 128 k-points, 1,024-point k-mesh for the density of states): 22 s on 4 vCPUs (AMD EPYC).", "Our DFT code, r²SCAN+SOC single point with density of states (12 atoms, 128 k-points, 1,024-point k-mesh for the density of states): 27 s on 16 vCPUs (AMD EPYC).", "Together these used 22 vCPU-minutes."]}}